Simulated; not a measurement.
{"formula": "Hf4AuZnN2", "space_group": "P-6m2", "property": "orbital make-up of the electronic states", "method": {"name": "r²SCAN, with Löwdin's projections of the states", "program": "our DFT code", "known_error": "In our tests on 61 crystals, our DFT code and VASP agreed within 0.05 eV on a centre and 1 point on a share nine times in ten, but another choice of orbitals often changes a share by 10 to 60% of itself, and typically moves a centre by 0.1 eV, or by 0.3 for an early metal's d and 0.7 for a metal's p."}, "notes": ["Our DFT code projects the states on free atoms' orbitals, made orthogonal by Löwdin's method, and our own script averages over energy, so counts and shares are approximate.", "A shell's centre is the mean energy of the middle 80% of its filled states, over all its element's atoms, and its marks are the means around their 10% and 90% points. Its count includes its share of the bonds, so a formally empty shell has one too.", "What a shell has below the lowest energy that is counted, as in the 2s bands of N, O and F, is left out, so its count can be short.", "In our tests against measurement (in arXiv:1505.05245 and arXiv:2007.11150), r²SCAN put the d states of Zn and Cd 1.6 to 3.2 eV too high.", "Energies are from the Fermi level, and states are counted down to −12 eV, or −17 for Zn 3d. A shell may have gaps between its marks, so its centre is a mean and needn't be a level. Weight in a distant band can pull a mark far out, and the centre too.", "Densities of states are of both spins, and are converged to about 5%, except beside narrow peaks and in dips. Those at the Fermi level are averaged over about 0.1 eV, so beside a steep edge they take in its tail.", "The rest of the states lies in shells that aren't named, such as most elements' outer s, or in no orbital, as between the atoms. Most metals' empty p shells aren't projected on, so their neighbours' counts and shares take in part of that weight.", "These states are calculated without spin–orbit coupling, which would split Au 5d and Hf 5d."], "values": {"filled_shells": {"Hf 5d": {"electrons_per_atom": 2.8, "centre_eV": -2.89, "lower_mark_eV": -6.6, "upper_mark_eV": -0.4}, "Au 5d": {"electrons_per_atom": 9.5, "centre_eV": -4.84, "lower_mark_eV": -5.8, "upper_mark_eV": -3.4}, "Zn 3d": {"electrons_per_atom": 9.9, "centre_eV": -6.96, "lower_mark_eV": -7.2, "upper_mark_eV": -6.7}, "N 2p": {"electrons_per_atom": 4.1, "centre_eV": -5.68, "lower_mark_eV": -7.1, "upper_mark_eV": -4.1}}, "states_at_the_fermi_level_per_eV_per_atom": 0.44, "mean_states_per_eV_per_atom_in_ranges_from_the_fermi_level": {"−1.5 to 0 eV": 0.54, "−0.3 to 0 eV": 0.44, "0 to 0.3 eV": 0.33, "0 to 1.5 eV": 0.34}, "shares_at_the_fermi_level_percent": {"Hf 5d": 73, "N 2p": 5, "Au 5d": 3, "Zn 3d": 1, "the rest": 18}, "states_at_the_fermi_level_per_eV_per_atom_of_its_element": {"Hf 5d": 0.64, "Au 5d": 0.1, "Zn 3d": 0.031, "N 2p": 0.088}}, "structure": {"cell": {"a": 3.234, "c": 13.858}, "sites": [["Hf", "2g", 0, 0, 0.3407], ["Hf", "2h", "1/3", "2/3", 0.1616], ["Au", "1a", 0, 0, 0], ["Zn", "1d", "1/3", "2/3", 0.5], ["N", "2i", "2/3", "1/3", 0.2511]], "relaxed_in": "r²SCAN", "starting_structure": "a calculated one from the Open Quantum Materials Database"}, "ground_state": {"method": "r²SCAN", "program": "our DFT code", "energy_above_hull_meV_per_atom": 103, "magnetic_order": "none"}, "notes_on_the_results": {"notes": ["Within 1.5 eV of the Fermi level the density of states, per eV and atom and averaged over about 0.1 eV, is highest (0.76) at −1.40 eV. It stays above half of that from −2.03 to −1.23 eV, which reaches beyond those 1.5 eV. Within 1.5 eV of the Fermi level it is lowest (0.19) at +0.80 eV."]}, "run_times": {"this_property": ["Our DFT code, r²SCAN single point with density of states (8 atoms, 507 k-points, 2,645-point k-mesh for the density of states): 2.9 min on 4 vCPUs (Intel Xeon)."]}}